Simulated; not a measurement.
{"formula": "HfPd2Cu", "space_group": "Pmmn", "property": "electric field gradients and quadrupole couplings", "method": {"name": "r²SCAN", "program": "our DFT code", "known_error": "In our tests on 74 crystals, 83 quadrupole couplings of various elements lay typically 10% from the measured ones, and within 25% four times in five, though small ones can be far off."}, "notes": ["The gradients are for atoms at rest. Vzz is the tensor's principal value of largest size. A coupling is the size of eQVzz/h, for the isotope's tabulated quadrupole moment Q (Stone, IAEA, INDC(NDS)-0833, 2021).", "Spin–orbit coupling is left out, which can move the gradients at and beside Hf. In our tests it moved some heavy elements' by next to nothing, and Bi's in Bi₂Se₃ by over half.", "The gradient at Pd is what is left of large parts that cancel. In our repeats of gradients over 0.3 × 10²¹ V/m² that passed our other checks, our DFT code's and VASP's sizes differed by over a quarter at 3 of 36 sites of Pd and 12 of 55 of Pt."], "caution": "Some of these results are doubtful; see the notes after them.", "values": {"sites": {"Hf": {"Vzz_1e21_V_per_m2": 10.4, "asymmetry": 0.06, "isotope": "177Hf", "quadrupole_coupling_size_MHz": 845, "highest_NQR_line_MHz": 181}, "Pd": {"Vzz_1e21_V_per_m2": -3.13, "asymmetry": 0.5, "isotope": "105Pd", "quadrupole_coupling_size_MHz": 49.9, "highest_NQR_line_MHz": 14.3}, "Cu": {"Vzz_1e21_V_per_m2": 5.21, "asymmetry": 0.23, "Vzz_axis": "along b (towards a neighbouring Hf)", "isotope": "63Cu", "quadrupole_coupling_size_MHz": 27.7, "highest_NQR_line_MHz": 14.0}}}, "structure": {"origin_choice": 2, "cell": {"a": 4.567, "b": 5.55, "c": 4.827}, "sites": [["Hf", "2a", 0.25, 0.25, 0.1574], ["Pd", "4e", 0.25, 0.5003, 0.6745], ["Cu", "2b", 0.25, 0.75, 0.187]], "relaxed_in": "r²SCAN", "starting_structure": "a calculated one from the Alexandria database"}, "ground_state": {"method": "r²SCAN", "program": "our DFT code", "energy_above_hull_meV_per_atom": 32, "magnetic_order": "none"}, "notes_on_the_results": {"notes": ["By Löwdin's projections, Cu's d orbitals hold 9.71 electrons, and dxy + dx²−y² − (dxz + dyz)/2 − dz² is +0.03, with z along the axis of Vzz. These counts move charge from anions to cations, so they compare only between sites with like neighbours, and to about 0.03 electron. A positive imbalance makes Vzz more positive, but uneven p orbitals, which aren't counted, often outweigh it.", "At Hf and Pd, a coarser mesh of k-points may change the gradient by up to a quarter, or by 0.04 × 10²¹ V/m² where it is small.", "The remaining notes are on the crystal's structure and ground state.", "Another structure of this formula, one from OQMD in space group I4/mmm, lies 11 meV per atom below the crystal."]}, "run_times": {"this_property": ["Our DFT code, r²SCAN single point with electric field gradients, 2 runs (8 atoms): 14 s (1,440 k-points) and 34 s (3,120 k-points) on 16 vCPUs (AMD EPYC).", "Our DFT code, r²SCAN single point (8 atoms, 756 k-points): 48 s on 4 vCPUs (AMD EPYC).", "Together these used 16 vCPU-minutes."]}}